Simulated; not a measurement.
{"formula": "TbVO4", "space_group": "I4_1/amd", "property": "relaxed structure and ground state", "method": {"name": "rVV10", "program": "VASP 6.6.1", "in_general": "The crystal is relaxed with density functional theory in VASP, a plane-wave PAW code, using rVV10, a nonlocal van der Waals functional, with spin. DFT starts from a learned potential's guess (PET-MAD or PET-OMat) where that lies near the starting structure, and from the starting structure too where the guess goes far. A few collinear magnetic orders are tried wherever a moment survives, and the relaxation keeps the starting symmetry unless such an order lowers it. All this is at 0 K, for perfectly ordered crystals, without zero-point energy, spin–orbit coupling or a Hubbard U. VASP gives the energies, forces and stresses, and our own optimiser moves the atoms and the cell, with the stress corrected for the finite cutoff.", "caveats": ["Holding 4f in the core can leave false steps in formation energy against La and Lu, which keep it in the valence. We haven't measured them in rVV10. A frozen 4f shell overstates the lanthanides' contraction. In our r²SCAN tests against measured cells, insulators' volumes were typically 2% too large with Pr or Nd and 1 to 2% too small with Dy to Tm, against 0.5% too large with Y, La or Lu.", "Tb's filled 4f level can really lie above the anions' bands, and narrow the gap greatly. Tb₂O₃'s measured optical gap is 3.8 eV (quoted by Gillen et al., arXiv:1208.0503), while in our test HSE06 gave 5.1 with that shell frozen.", "Our PAW files hold the 4f electrons of Tb in the core, as those of a trivalent ion, so its 4f moments and levels are left out unless a method treats that shell by name."]}, "notes": ["Tb is calculated as trivalent, with its 4f electrons held in the core, so their moment and levels are left out."], "structure": {"origin_choice": 2, "cell": {"a": 7.22, "c": 6.373}, "sites": [["Tb", "4a", 0, 0.75, 0.125], ["V", "4b", 0, 0.25, 0.375], ["O", "16h", 0, 0.0658, 0.2017]], "relaxed_in": "rVV10", "starting_structure": "a measured one from the Crystallography Open Database", "before_relaxation": {"space_group": "I4_1/amd", "origin_choice": 2, "cell": {"a": 7.177, "c": 6.329}, "sites": [["Tb", "4a", 0, 0.75, 0.125], ["V", "4b", 0, 0.25, 0.375], ["O", "16h", 0, 0.065, 0.201]]}}, "values": {"volume_Å3_per_atom": 13.84, "density_g_per_cm3": 5.48, "formation_energy_eV_per_atom": -3.231, "band_gap_eV": 2.8, "least_direct_gap_eV": 2.8, "magnetic_order_without_4f_moments": "none"}, "measured": ["Measured at an unlisted temperature: a = 7.177 Å and c = 6.329 Å (Fuess and Kallel, Journal of Solid State Chemistry 5, 11, 1972; COD 1526059). The relaxed volume is 1.9% larger. In the measured cell, the relaxed fractional coordinates put every atom within 0.01 Å of its measured place."], "notes_on_the_results": {"notes": ["Relaxed TbVO₄: space group I4_1/amd, 12 atoms in the primitive cell, 13.84 Å³ per atom, 5.48 g/cm³", "Neighbours: Tb has 8 O (4 at 2.33 and 4 at 2.47 Å) [distorted TbO₈ triangular dodecahedron]. V has 4 O at 1.73 Å [VO₄ tetrahedron, angles 101 to 114°]. O has 1 V at 1.73 Å and 2 Tb at 2.33 and 2.47 Å. The shortest Tb–V distance is 3.19 Å, Tb–Tb 3.95 Å and V–V 3.95 Å.", "Formation energy: −3.231 eV per atom, from hcp Tb (space group P6_3/mmc), bcc V (space group Im-3m) and O₂ molecules.", "Holding 4f in the core can leave false steps in formation energy against La and Lu, which keep it in the valence. We haven't measured them in rVV10. A frozen 4f shell overstates the lanthanides' contraction. In our r²SCAN tests against measured cells, insulators' volumes were typically 2% too large with Pr or Nd and 1 to 2% too small with Dy to Tm, against 0.5% too large with Y, La or Lu. Tb's filled 4f level can really lie above the anions' bands, and narrow the gap greatly. Tb₂O₃'s measured optical gap is 3.8 eV (quoted by Gillen et al., arXiv:1208.0503), while in our test HSE06 gave 5.1 with that shell frozen.", "Magnetism: no moments survive from a start with parallel spins. Tb's 4f moment is left out, since its 4f electrons are held in the core.", "Band gap (rVV10): 2.80 eV, direct, at Γ."]}, "run_times": {"this_calculation": ["VASP, rVV10 single point, 2 runs (12 atoms): 53 s (3×3×3 k-mesh, spin-polarised, light settings) and 75 s (5×5×5 k-mesh) on 16 vCPUs (AMD EPYC).", "The learned potential PET-OMat, finite-difference Hessian to precondition DFT's relaxation (12 atoms): 12 s on 4 vCPUs (AMD EPYC).", "VASP, rVV10 relaxation (12 atoms, 3×3×3 k-mesh, 3 steps): 92 s on 16 vCPUs (AMD EPYC).", "VASP, rVV10 single point with band energies (12 atoms, 4×4×4 k-mesh, bands at 79 k-points): 2.3 min on 16 vCPUs (Intel Xeon).", "Together these used 97 vCPU-minutes."]}}